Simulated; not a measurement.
{"material": "amorphous Y₀.₆Ti₀.₄O₁.₇ on SiGe", "family": "amorphous insulators on silicon, germanium and other cubic channels", "design": {"channel": "SiGe", "host": "Y", "guest": "Ti", "share": 0.4, "nitrogen": 0}, "what": "one periodic stack of amorphous Y₀.₆Ti₀.₄O₁.₇ and SiGe(001), with two interfaces", "formula": "Ti17Y26Ge44O89Si44", "method": "A stack is periodic, with two abrupt interfaces on SiGe(001), and has no native oxide, interlayer, hydrogen or fixed charge. The insulator has just enough extra anions to take the electrons of the faces' cut bonds. The channel is an unstrained, ordered cell of eight atoms, and not a random alloy. The insulator was melted and quenched between the faces by the learned potential PET-MAD, with every mass set to 25 u, under restraints that keep the channel whole, its back bonds free of anions, the anions apart and the film unpolarised. Then r²SCAN relaxed it for up to about eight steps at one k-point, with the channel's inner planes held, and lined up the two sides by the potentials at their atoms. The insulator's edges are medians over 6 cells of the glass alone, which PET-MAD quenched and r²SCAN relaxed. They are from PBE0 with 1/ε∞ of exact exchange, in one snapshot of PET-MAD's zero-point and 300 K vibrations. The channel's edges are HSE06's at r²SCAN's lattice, with the valence edge raised as spin–orbit coupling raises r²SCAN's. The code is our DFT code, but for the channel's lattice and spin–orbit shift and the glass's ε∞, which are VASP's.", "check_against_measurements": {"summary": "This method failed its check, against internal photoemission from one group on 12 channels and photoemission from seven groups on silicon. Between channels, a change in the insulator's conduction edge over the channel's valence edge was 0.68 eV off (root mean square), where 0.5 was allowed and predicting no change gives 0.70. A change of insulator was 0.69 eV off for electrons, against 0.64, and 0.87 for holes, against 0.92. Without silica, both were about twice as far off as predicting no change. Against internal photoemission, the conduction edges of insulators other than silica lay 0.5 eV too low on silicon, on average, and 0.5 eV too high on germanium. Barriers for holes were 0.7 eV too high on average, and Al₂O₃'s and HfO₂'s on silicon 0.9 to 2.3 eV too high. Nine of the alloy channels weren't compared, SiGe among them. The channel's gap, which the barrier for electrons subtracts, is unchecked, as are the density, the permittivity and the bonds.", "properties": {}}, "caveats": ["The potential feels no long-range field, and it sets where the ions near the interface end up, and so the interface's dipole. Melting eight pairs again in r²SCAN moved their mean barriers by up to 0.7 eV, and the standard errors leave that out.", "A stack has a gap if r²SCAN gives it over 0.3 eV at its one k-point. The others are averaged in, and the mean is unsound if they are the majority.", "By our own rule, a cell is partly crystallised if its cations' strongest Bragg peak is over half a perfect crystal's. Glassy ones have 0.15 to 0.4 of it, and some lie between.", "The hybrid's gaps of these glasses can miss those of real films by about 2 eV either way. Silica's is 9.9 eV against a measured 8.9 (Afanas'ev and Stesmans, 2000)."], "this_stack": {"electron_barrier_ev": 1.316, "hole_barrier_ev": 3.277, "r2scan_gap_at_one_k_point_ev": 1.032}, "mean_of_all_stacks": {"electron_barrier_ev": 1.374, "hole_barrier_ev": 3.218, "percent_with_a_gap": 100.0}, "partly_crystallised": false, "strongest_bragg_peak_of_the_cations": 0.197, "mean_atom_of_the_channel_faces": {"bonds_to_insulator_anions": 2.125, "bonds_to_insulator_cations": 0.0, "bonds_along_the_face": 0.0, "share_with_under_four_bonds": 0.0}, "largest_force_left_ev_angstrom": 0.235, "quench_ps": 14.1, "structure_from_learned_potential": {"lattice_angstrom": [[11.106, 0.0, 0.0], [0.0, 11.106, 0.0], [0.0, 0.0, 30.375]], "sites_fractional": [["Si", 0.0187, 0.0101, 0.4494], ["Ge", 0.2079, 0.2393, 0.4587], ["Si", 0.9814, 0.4951, 0.4548], ["Ge", 0.279, 0.779, 0.4569], ["Si", 0.4989, 0.9818, 0.4653], ["Ge", 0.7897, 0.2617, 0.4555], ["Si", 0.5695, 0.4805, 0.4902], ["Ge", 0.7299, 0.7241, 0.4617], ["Si", 0.1181, 0.3852, 0.4094], ["Ge", 0.3832, 0.1284, 0.4201], ["Si", 0.1356, 0.8796, 0.4079], ["Ge", 0.4016, 0.6115, 0.4197], ["Si", 0.6232, 0.3815, 0.42], ["Ge", 0.8889, 0.1257, 0.4056], ["Si", 0.618, 0.8708, 0.4144], ["Ge", 0.8722, 0.6268, 0.4097], ["Si", 0.0074, 0.2556, 0.3629], ["Ge", 0.2579, 0.0108, 0.366], ["Si", 0.0056, 0.7521, 0.3661], ["Ge", 0.2556, 0.5111, 0.3682], ["Si", 0.5049, 0.2541, 0.3709], ["Ge", 0.7452, 0.9983, 0.3673], ["Si", 0.4998, 0.747, 0.3673], ["Ge", 0.7417, 0.4978, 0.3669], ["Si", 0.1223, 0.125, 0.3199], ["Ge", 0.3778, 0.375, 0.3199], ["Si", 0.1223, 0.625, 0.3199], ["Ge", 0.3778, 0.875, 0.3199], ["Si", 0.6223, 0.125, 0.3199], ["Ge", 0.8778, 0.375, 0.3199], ["Si", 0.6223, 0.625, 0.3199], ["Ge", 0.8778, 0.875, 0.3199], ["Si", 0.0027, 0.0, 0.2742], ["Ge", 0.2472, 0.25, 0.2742], ["Si", 0.0027, 0.5, 0.2742], ["Ge", 0.2472, 0.75, 0.2742], ["Si", 0.5027, 0.0, 0.2742], ["Ge", 0.7472, 0.25, 0.2742], ["Si", 0.5027, 0.5, 0.2742], ["Ge", 0.7472, 0.75, 0.2742], ["Si", 0.1223, 0.375, 0.2285], ["Ge", 0.3778, 0.125, 0.2285], ["Si", 0.1223, 0.875, 0.2285], ["Ge", 0.3778, 0.625, 0.2285], ["Si", 0.6223, 0.375, 0.2285], ["Ge", 0.8778, 0.125, 0.2285], ["Si", 0.6223, 0.875, 0.2285], ["Ge", 0.8778, 0.625, 0.2285], ["Si", 0.0027, 0.25, 0.1828], ["Ge", 0.2472, 0.0, 0.1828], ["Si", 0.0027, 0.75, 0.1828], ["Ge", 0.2472, 0.5, 0.1828], ["Si", 0.5027, 0.25, 0.1828], ["Ge", 0.7472, 0.0, 0.1828], ["Si", 0.5027, 0.75, 0.1828], ["Ge", 0.7472, 0.5, 0.1828], ["Si", 0.1223, 0.125, 0.1371], ["Ge", 0.3778, 0.375, 0.1371], ["Si", 0.1223, 0.625, 0.1371], ["Ge", 0.3778, 0.875, 0.1371], ["Si", 0.6223, 0.125, 0.1371], ["Ge", 0.8778, 0.375, 0.1371], ["Si", 0.6223, 0.625, 0.1371], ["Ge", 0.8778, 0.875, 0.1371], ["Si", 0.0046, 0.0006, 0.0933], ["Ge", 0.253, 0.2475, 0.0912], ["Si", 0.0013, 0.4994, 0.0892], ["Ge", 0.2509, 0.7454, 0.0914], ["Si", 0.5037, 0.0014, 0.0896], ["Ge", 0.745, 0.2556, 0.0902], ["Si", 0.4979, 0.5019, 0.0895], ["Ge", 0.7499, 0.7491, 0.0893], ["Si", 0.1241, 0.3673, 0.0468], ["Ge", 0.387, 0.1326, 0.0421], ["Si", 0.1316, 0.88, 0.0494], ["Ge", 0.3709, 0.6224, 0.0418], ["Si", 0.6175, 0.3805, 0.0423], ["Ge", 0.8818, 0.1274, 0.05], ["Si", 0.6294, 0.882, 0.0436], ["Ge", 0.8816, 0.6273, 0.04], ["Si", 0.0239, 0.2206, 0.0042], ["Ge", 0.2419, 0.0159, 0.9985], ["Si", 0.9937, 0.786, 0.003], ["Ge", 0.2354, 0.4873, 0.9943], ["Si", 0.5347, 0.2293, 0.9951], ["Ge", 0.7665, 0.011, 0.9984], ["Si", 0.5091, 0.7491, 0.0024], ["Ge", 0.7171, 0.5307, 0.9943], ["O", 0.3564, 0.9068, 0.7152], ["Y", 0.9394, 0.7789, 0.7426], ["Y", 0.3495, 0.8376, 0.5608], ["O", 0.2016, 0.7779, 0.5092], ["Y", 0.0113, 0.7768, 0.527], ["Ti", 0.2107, 0.7341, 0.8234], ["O", 0.3932, 0.888, 0.4837], ["O", 0.4996, 0.7253, 0.5771], ["O", 0.8127, 0.0455, 0.9423], ["Ti", 0.114, 0.6687, 0.911], ["Y", 0.6219, 0.8866, 0.8297], ["O", 0.024, 0.3818, 0.8563], ["O", 0.4421, 0.8173, 0.8629], ["O", 0.1033, 0.1107, 0.476], ["O", 0.9162, 0.8473, 0.8779], ["O", 0.1976, 0.5713, 0.6689], ["O", 0.0641, 0.7466, 0.5967], ["O", 0.6288, 0.6191, 0.4914], ["O", 0.9928, 0.0708, 0.8638], ["Y", 0.995, 0.9742, 0.9275], ["Ti", 0.6193, 0.0765, 0.738], ["O", 0.4935, 0.5052, 0.8855], ["Y", 0.6864, 0.681, 0.5733], ["Ti", 0.1975, 0.2985, 0.7766], ["O", 0.1026, 0.1054, 0.9832], ["O", 0.416, 0.2288, 0.5533], ["O", 0.7177, 0.0971, 0.5901], ["O", 0.5802, 0.2292, 0.7531], ["Y", 0.926, 0.4262, 0.9192], ["O", 0.1793, 0.5781, 0.859], ["Y", 0.9121, 0.2324, 0.8296], ["O", 0.7672, 0.7853, 0.7015], ["O", 0.0995, 0.4741, 0.5843], ["O", 0.5091, 0.2594, 0.9439], ["Ti", 0.4346, 0.9232, 0.6609], ["O", 0.4449, 0.6471, 0.7129], ["Y", 0.9283, 0.4388, 0.5502], ["O", 0.5363, 0.0103, 0.7845], ["O", 0.8981, 0.3824, 0.4758], ["O", 0.6436, 0.1332, 0.9873], ["Ti", 0.5074, 0.3329, 0.6473], ["O", 0.9438, 0.9321, 0.4847], ["O", 0.7826, 0.1759, 0.5049], ["Y", 0.3008, 0.4132, 0.5557], ["Ti", 0.0959, 0.4987, 0.7118], ["O", 0.7753, 0.0503, 0.7312], ["O", 0.121, 0.0962, 0.6821], ["Ti", 0.0373, 0.5273, 0.8275], ["O", 0.6048, 0.6481, 0.9799], ["O", 0.4327, 0.4722, 0.5069], ["O", 0.8081, 0.3093, 0.7699], ["O", 0.4464, 0.9991, 0.6031], ["O", 0.2255, 0.0189, 0.5756], ["O", 0.55, 0.2697, 0.8585], ["O", 0.0652, 0.7842, 0.9553], ["Y", 0.5218, 0.6831, 0.9074], ["Y", 0.2083, 0.2607, 0.6699], ["O", 0.1305, 0.5523, 0.9545], ["O", 0.715, 0.5475, 0.7262], ["Y", 0.4401, 0.1715, 0.8087], ["O", 0.3957, 0.2046, 0.6496], ["O", 0.3347, 0.6463, 0.7893], ["O", 0.79, 0.3175, 0.6783], ["Ti", 0.6353, 0.6862, 0.706], ["O", 0.0355, 0.3657, 0.6867], ["Ti", 0.7986, 0.2154, 0.6226], ["O", 0.7946, 0.306, 0.8813], ["O", 0.5481, 0.8122, 0.6643], ["O", 0.0506, 0.2159, 0.7745], ["Ti", 0.3473, 0.133, 0.5932], ["Y", 0.4113, 0.4867, 0.7571], ["O", 0.9808, 0.9772, 0.5702], ["O", 0.9183, 0.2639, 0.5847], ["O", 0.6385, 0.3011, 0.6124], ["Ti", 0.6747, 0.3774, 0.7445], ["O", 0.9646, 0.2912, 0.9642], ["Y", 0.7293, 0.9447, 0.6544], ["O", 0.447, 0.8028, 0.9585], ["Ti", 0.403, 0.7771, 0.7548], ["Ti", 0.8431, 0.7045, 0.852], ["O", 0.8714, 0.0969, 0.654], ["Y", 0.7936, 0.9753, 0.5385], ["Y", 0.8217, 0.5115, 0.6641], ["O", 0.3154, 0.3986, 0.9582], ["O", 0.0578, 0.701, 0.8017], ["Y", 0.9172, 0.1953, 0.7165], ["O", 0.2687, 0.8589, 0.7894], ["O", 0.0098, 0.5743, 0.4994], ["O", 0.8126, 0.8098, 0.8052], ["O", 0.2072, 0.2423, 0.599], ["O", 0.7543, 0.8499, 0.5943], ["O", 0.9671, 0.6188, 0.8916], ["O", 0.3069, 0.8282, 0.634], ["Y", 0.6599, 0.4384, 0.856], ["O", 0.7963, 0.7692, 0.5137], ["O", 0.1881, 0.7968, 0.8797], ["Y", 0.6119, 0.2166, 0.5431], ["O", 0.3148, 0.3426, 0.817], ["O", 0.0678, 0.8598, 0.699], ["O", 0.6881, 0.7013, 0.8698], ["O", 0.9968, 0.955, 0.7791], ["O", 0.5799, 0.0303, 0.5056], ["O", 0.7689, 0.0478, 0.8343], ["Y", 0.667, 0.1545, 0.9076], ["Y", 0.1001, 0.9239, 0.6331], ["O", 0.5329, 0.4003, 0.7009], ["O", 0.562, 0.7761, 0.766], ["O", 0.5652, 0.0373, 0.6829], ["O", 0.658, 0.4015, 0.5217], ["O", 0.2557, 0.3877, 0.7266], ["O", 0.2807, 0.1636, 0.7594], ["O", 0.8604, 0.554, 0.825], ["O", 0.7494, 0.4936, 0.9391], ["O", 0.2823, 0.9849, 0.9438], ["O", 0.5585, 0.9954, 0.8942], ["O", 0.5877, 0.4472, 0.7886], ["O", 0.4159, 0.4405, 0.6189], ["Ti", 0.3958, 0.9566, 0.8963], ["O", 0.2853, 0.6209, 0.5819], ["Y", 0.1716, 0.9905, 0.7438], ["Y", 0.3866, 0.3492, 0.8957], ["Y", 0.4278, 0.6399, 0.6369], ["O", 0.1834, 0.3002, 0.5121], ["O", 0.6413, 0.6108, 0.6493], ["O", 0.0929, 0.466, 0.7749], ["Y", 0.0791, 0.1457, 0.5533], ["Ti", 0.1479, 0.609, 0.6116], ["O", 0.8351, 0.5514, 0.5935], ["Ti", 0.9074, 0.9576, 0.8302], ["O", 0.9683, 0.5983, 0.7055], ["O", 0.8947, 0.8876, 0.9909], ["O", 0.3486, 0.0777, 0.8628]]}, "structure_after_r2scan": {"lattice_angstrom": [[11.106, 0.0, 0.0], [0.0, 11.106, 0.0], [0.0, 0.0, 30.375]], "sites_fractional": [["Si", 0.0213, 0.9953, 0.449], ["Ge", 0.2089, 0.2269, 0.4554], ["Si", 0.9789, 0.4776, 0.4526], ["Ge", 0.2811, 0.7666, 0.4536], ["Si", 0.4943, 0.9733, 0.4636], ["Ge", 0.7915, 0.2409, 0.4541], ["Si", 0.5853, 0.4637, 0.4899], ["Ge", 0.7273, 0.7159, 0.4609], ["Si", 0.1212, 0.3759, 0.408], ["Ge", 0.382, 0.1206, 0.4189], ["Si", 0.1367, 0.8681, 0.4068], ["Ge", 0.4031, 0.6006, 0.4189], ["Si", 0.6293, 0.3668, 0.4203], ["Ge", 0.8911, 0.1101, 0.4043], ["Si", 0.6156, 0.8624, 0.414], ["Ge", 0.8723, 0.6191, 0.4098], ["Si", 0.0034, 0.2505, 0.3626], ["Ge", 0.2541, 0.0061, 0.3654], ["Si", 0.002, 0.7476, 0.3653], ["Ge", 0.2538, 0.5081, 0.3671], ["Si", 0.5027, 0.2506, 0.3703], ["Ge", 0.7411, 0.9915, 0.3663], ["Si", 0.4948, 0.7414, 0.3667], ["Ge", 0.7394, 0.4926, 0.3665], ["Si", 0.1223, 0.125, 0.3199], ["Ge", 0.3778, 0.375, 0.3199], ["Si", 0.1223, 0.625, 0.3199], ["Ge", 0.3778, 0.875, 0.3199], ["Si", 0.6223, 0.125, 0.3199], ["Ge", 0.8778, 0.375, 0.3199], ["Si", 0.6223, 0.625, 0.3199], ["Ge", 0.8778, 0.875, 0.3199], ["Si", 0.0027, 0.0, 0.2742], ["Ge", 0.2472, 0.25, 0.2742], ["Si", 0.0027, 0.5, 0.2742], ["Ge", 0.2472, 0.75, 0.2742], ["Si", 0.5027, 0.0, 0.2742], ["Ge", 0.7472, 0.25, 0.2742], ["Si", 0.5027, 0.5, 0.2742], ["Ge", 0.7472, 0.75, 0.2742], ["Si", 0.1223, 0.375, 0.2285], ["Ge", 0.3778, 0.125, 0.2285], ["Si", 0.1223, 0.875, 0.2285], ["Ge", 0.3778, 0.625, 0.2285], ["Si", 0.6223, 0.375, 0.2285], ["Ge", 0.8778, 0.125, 0.2285], ["Si", 0.6223, 0.875, 0.2285], ["Ge", 0.8778, 0.625, 0.2285], ["Si", 0.0027, 0.25, 0.1828], ["Ge", 0.2472, 0.0, 0.1828], ["Si", 0.0027, 0.75, 0.1828], ["Ge", 0.2472, 0.5, 0.1828], ["Si", 0.5027, 0.25, 0.1828], ["Ge", 0.7472, 0.0, 0.1828], ["Si", 0.5027, 0.75, 0.1828], ["Ge", 0.7472, 0.5, 0.1828], ["Si", 0.1223, 0.125, 0.1371], ["Ge", 0.3778, 0.375, 0.1371], ["Si", 0.1223, 0.625, 0.1371], ["Ge", 0.3778, 0.875, 0.1371], ["Si", 0.6223, 0.125, 0.1371], ["Ge", 0.8778, 0.375, 0.1371], ["Si", 0.6223, 0.625, 0.1371], ["Ge", 0.8778, 0.875, 0.1371], ["Si", 0.0006, 0.0032, 0.093], ["Ge", 0.2523, 0.2475, 0.0913], ["Si", 0.0066, 0.4968, 0.0875], ["Ge", 0.2465, 0.7502, 0.0929], ["Si", 0.5023, 0.0018, 0.0902], ["Ge", 0.7432, 0.2557, 0.0905], ["Si", 0.4957, 0.5036, 0.0908], ["Ge", 0.749, 0.7496, 0.0895], ["Si", 0.1384, 0.3695, 0.0421], ["Ge", 0.3787, 0.1254, 0.0424], ["Si", 0.1222, 0.8764, 0.0496], ["Ge", 0.3751, 0.6353, 0.0451], ["Si", 0.6093, 0.3761, 0.0438], ["Ge", 0.8815, 0.133, 0.0482], ["Si", 0.6294, 0.886, 0.0442], ["Ge", 0.8786, 0.6221, 0.0406], ["Si", 0.0278, 0.2233, 0.0021], ["Ge", 0.2319, 0.0059, 0.9992], ["Si", 0.9838, 0.7816, 0.0038], ["Ge", 0.2694, 0.5038, 0.992], ["Si", 0.5206, 0.2276, 0.9961], ["Ge", 0.7618, 0.0127, 0.9988], ["Si", 0.5118, 0.7538, 0.0032], ["Ge", 0.7105, 0.5248, 0.9993], ["O", 0.3341, 0.8771, 0.7141], ["Y", 0.9147, 0.7511, 0.7429], ["Y", 0.3361, 0.8255, 0.5576], ["O", 0.1996, 0.7555, 0.5053], ["Y", 0.0078, 0.7473, 0.5214], ["Ti", 0.1899, 0.7033, 0.823], ["O", 0.3889, 0.8787, 0.482], ["O", 0.4836, 0.7097, 0.5738], ["O", 0.7985, 0.0374, 0.941], ["Ti", 0.1014, 0.6531, 0.9128], ["Y", 0.602, 0.8556, 0.8333], ["O", 0.9999, 0.3535, 0.8559], ["O", 0.4351, 0.7762, 0.8673], ["O", 0.1048, 0.1006, 0.4731], ["O", 0.9088, 0.8242, 0.8796], ["O", 0.1609, 0.5293, 0.6669], ["O", 0.0508, 0.7229, 0.5908], ["O", 0.6298, 0.6073, 0.4909], ["O", 0.9818, 0.045, 0.8623], ["Y", 0.9823, 0.9612, 0.9277], ["Ti", 0.5861, 0.0514, 0.7399], ["O", 0.5017, 0.4874, 0.8702], ["Y", 0.674, 0.6749, 0.573], ["Ti", 0.1694, 0.2656, 0.7785], ["O", 0.1007, 0.1038, 0.9814], ["O", 0.4113, 0.2097, 0.5545], ["O", 0.7016, 0.0874, 0.5891], ["O", 0.5442, 0.2042, 0.7518], ["Y", 0.8887, 0.4065, 0.9165], ["O", 0.1583, 0.5499, 0.8587], ["Y", 0.8889, 0.1985, 0.8325], ["O", 0.7428, 0.7672, 0.7024], ["O", 0.0728, 0.4515, 0.5794], ["O", 0.4776, 0.2525, 0.9457], ["Ti", 0.4125, 0.9034, 0.6599], ["O", 0.4164, 0.626, 0.7101], ["Y", 0.8895, 0.4217, 0.5471], ["O", 0.5125, 0.9811, 0.7871], ["O", 0.8992, 0.3619, 0.4721], ["O", 0.6315, 0.1342, 0.986], ["Ti", 0.4868, 0.3119, 0.6435], ["O", 0.9529, 0.9251, 0.4885], ["O", 0.7853, 0.1623, 0.5057], ["Y", 0.2966, 0.3952, 0.5528], ["Ti", 0.0616, 0.4645, 0.7113], ["O", 0.7431, 0.0309, 0.7332], ["O", 0.1435, 0.0524, 0.674], ["Ti", 0.0164, 0.4999, 0.829], ["O", 0.6048, 0.6464, 0.9848], ["O", 0.4547, 0.4351, 0.5103], ["O", 0.7633, 0.2918, 0.7762], ["O", 0.4293, 0.9787, 0.6027], ["O", 0.2167, 0.0034, 0.5676], ["O", 0.5217, 0.2421, 0.8574], ["O", 0.048, 0.773, 0.9549], ["Y", 0.5099, 0.6379, 0.9141], ["Y", 0.1836, 0.2351, 0.6667], ["O", 0.1476, 0.5569, 0.9571], ["O", 0.6828, 0.5303, 0.725], ["Y", 0.4043, 0.131, 0.814], ["O", 0.3764, 0.1863, 0.6479], ["O", 0.31, 0.6175, 0.7874], ["O", 0.7481, 0.3042, 0.6843], ["Ti", 0.6091, 0.6698, 0.7075], ["O", 0.0042, 0.3271, 0.6877], ["Ti", 0.7779, 0.2003, 0.6232], ["O", 0.7673, 0.2789, 0.8812], ["O", 0.5266, 0.7937, 0.6626], ["O", 0.0158, 0.1932, 0.774], ["Ti", 0.3331, 0.1131, 0.5912], ["Y", 0.3775, 0.4607, 0.7516], ["O", 0.9683, 0.9799, 0.5761], ["O", 0.895, 0.2568, 0.5875], ["O", 0.6264, 0.2938, 0.6105], ["Ti", 0.6391, 0.3489, 0.7393], ["O", 0.9665, 0.2907, 0.9616], ["Y", 0.7099, 0.9295, 0.6573], ["O", 0.4503, 0.7959, 0.9575], ["Ti", 0.3782, 0.7493, 0.7538], ["Ti", 0.8261, 0.6824, 0.8575], ["O", 0.8467, 0.0875, 0.6584], ["Y", 0.794, 0.9642, 0.5407], ["Y", 0.7859, 0.4953, 0.662], ["O", 0.3742, 0.4876, 0.9475], ["O", 0.0344, 0.6736, 0.8028], ["Y", 0.8734, 0.1844, 0.7218], ["O", 0.2449, 0.8281, 0.7875], ["O", 0.9964, 0.5549, 0.4984], ["O", 0.7942, 0.7801, 0.8083], ["O", 0.1941, 0.2262, 0.5956], ["O", 0.7407, 0.842, 0.596], ["O", 0.9531, 0.5938, 0.8954], ["O", 0.2882, 0.8071, 0.6305], ["Y", 0.6512, 0.4004, 0.8406], ["O", 0.7908, 0.7631, 0.5136], ["O", 0.1811, 0.7697, 0.879], ["Y", 0.6064, 0.2098, 0.5403], ["O", 0.283, 0.3087, 0.8201], ["O", 0.0362, 0.8343, 0.6961], ["O", 0.6779, 0.6961, 0.8786], ["O", 0.9771, 0.9236, 0.7779], ["O", 0.5725, 0.0265, 0.5039], ["O", 0.7584, 0.0206, 0.8336], ["Y", 0.6371, 0.1372, 0.9093], ["Y", 0.0857, 0.8981, 0.6305], ["O", 0.5011, 0.3778, 0.6974], ["O", 0.5398, 0.7493, 0.764], ["O", 0.5391, 0.0154, 0.6833], ["O", 0.6843, 0.3953, 0.522], ["O", 0.2254, 0.3488, 0.7272], ["O", 0.248, 0.1271, 0.7644], ["O", 0.8336, 0.5246, 0.8324], ["O", 0.727, 0.4797, 0.9442], ["O", 0.2674, 0.9601, 0.9459], ["O", 0.5379, 0.9762, 0.8917], ["O", 0.5491, 0.4247, 0.7811], ["O", 0.3993, 0.4227, 0.6167], ["Ti", 0.3818, 0.9139, 0.8992], ["O", 0.2666, 0.5909, 0.5809], ["Y", 0.1507, 0.957, 0.7405], ["Y", 0.3818, 0.3563, 0.8917], ["Y", 0.4125, 0.6235, 0.6332], ["O", 0.1866, 0.2863, 0.5087], ["O", 0.6172, 0.5945, 0.6472], ["O", 0.0666, 0.4408, 0.7748], ["Y", 0.0709, 0.1327, 0.5498], ["Ti", 0.1243, 0.5787, 0.6082], ["O", 0.8166, 0.5433, 0.5932], ["Ti", 0.8937, 0.9279, 0.8303], ["O", 0.936, 0.5666, 0.7059], ["O", 0.888, 0.8873, 0.9921], ["O", 0.3188, 0.0149, 0.8609]]}, "definitions": "The barrier for holes is the channel's valence edge less the insulator's, and that for electrons is the insulator's conduction edge less the channel's. By our own rule, the glass's valence edge passes over one filled level for every 20 anions, which in oxides usually puts it 0.2 to 0.7 eV under the highest, and with nitrogen can put it further. Its conduction edge passes over up to as many empty levels that are spread over fewer than ten atoms.", "run_times": ["r²SCAN and HSE06 on the channel's crystal in our DFT code (8 atoms): 40 s on 16 vCPUs (AMD EPYC).", "melt, quench and vibrations of the glass with PET-MAD, 6 runs (100 atoms): 2,021 to 2,573 s each on 4 vCPUs (AMD EPYC).", "r²SCAN relaxation of the glass in our DFT code, 6 runs (100 atoms): 117 to 569 s each on 16 vCPUs (AMD EPYC, Intel Xeon).", "levels of the glass in our DFT code, once with HSE06 and twice with dielectric-dependent PBE0, 6 runs (100 atoms): 233 to 410 s each on 16 vCPUs (AMD EPYC, Intel Xeon).", "melt and quench of the insulator on the channel with PET-MAD, 10 runs (220 atoms): 956 to 1,367 s each on 16 vCPUs (AMD EPYC).", "r²SCAN relaxation of the stack in our DFT code, 10 runs (220 atoms): 163 to 294 s each on 16 vCPUs (AMD EPYC, Intel Xeon)."]}